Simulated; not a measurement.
{"formula": "Ba3Au2Zn4", "space_group": "C2/m", "property": "electric field gradients and quadrupole couplings", "method": {"name": "r²SCAN", "program": "dft", "known_error": "These runs use's own PAW data, which differ from the ground state's."}, "notes": ["The gradients are for atoms at rest. Vzz is the tensor's principal value of largest size. A coupling is the size of eQVzz/h, for the isotope's tabulated quadrupole moment Q (Stone, IAEA, INDC(NDS)-0833, 2021). A site's number counts its element's sites in the structure's order.", "Spin–orbit coupling is left out, which can move the gradients at and beside Au. In our tests it moved some heavy elements' by next to nothing, and Bi's in Bi₂Se₃ by over half."], "caution": "Some of these results are doubtful; see the notes after them.", "structure": {"cell": {"a": 12.127, "b": 4.627, "c": 9.162, "beta": 101.49}, "sites": [["Ba", "2a", 0, 0, 0], ["Ba", "4i", 0.331, 0, 0.3358], ["Au", "4i", 0.3891, 0, 0.7237], ["Zn", "4i", 0.0522, 0, 0.3865], ["Zn", "4i", 0.2746, 0, 0.946]], "relaxed_in": "r²SCAN", "starting_structure": "a calculated one from the Alexandria database"}, "values": {"sites": {"Ba1": {"Vzz_1e21_V_per_m2": -7.21, "asymmetry": 0.21, "isotope": "137Ba", "quadrupole_coupling_size_MHz": 41.1, "highest_NQR_line_MHz": 20.7}, "Ba2": {"Vzz_1e21_V_per_m2": -7.14, "asymmetry": 0.08, "isotope": "137Ba", "quadrupole_coupling_size_MHz": 40.7, "highest_NQR_line_MHz": 20.4}, "Au": {"Vzz_1e21_V_per_m2": 29.6, "asymmetry": 0.01, "Vzz_axis": "at 90° to its shortest bond (to Zn)", "isotope": "197Au", "quadrupole_coupling_size_MHz": 391, "highest_NQR_line_MHz": 196}, "Zn1": {"Vzz_1e21_V_per_m2": 7.59, "asymmetry": 0.03, "isotope": "67Zn", "quadrupole_coupling_size_MHz": 22.4, "highest_NQR_line_MHz": 6.71}, "Zn2": {"Vzz_1e21_V_per_m2": 7.69, "asymmetry": 0.21, "isotope": "67Zn", "quadrupole_coupling_size_MHz": 22.7, "highest_NQR_line_MHz": 6.75}}}, "ground_state": {"method": "r²SCAN", "program": "dft", "energy_above_hull_meV_per_atom": 31, "magnetic_order": "none"}, "notes_on_the_results": {"notes": ["By Löwdin's projections in the DFT code, Au's d orbitals hold 9.74 electrons, and dxy + dx²−y² − (dxz + dyz)/2 − dz² is −0.01, with z along the axis of Vzz. These counts move charge from anions to cations, so they compare only between sites with like neighbours, and to about 0.03 electron. A positive imbalance makes Vzz more positive, but uneven p orbitals, which aren't counted, often outweigh it.", "The gradient at Au is less sure than the known error says. Those of linear gold(I) were 11 to 38% too small, and those of square-planar gold(III) up to 1.9 mm/s off, most of all where the measured one is near zero.", "At Ba1, Ba2, Zn1 and Zn2, a coarser mesh of k-points may change the gradient by up to a quarter, or by 0.04 × 10²¹ V/m² where it is small."]}, "run_times": {"this_property": ["r²SCAN single point with electric field gradients (9 atoms, 1,620 k-points): 50 s on 16 vCPUs (Intel Xeon).", "r²SCAN single point with electric field gradients on a coarser k-mesh as a check (9 atoms, 768 k-points): 50 s on 4 vCPUs (Intel Xeon).", "r²SCAN single point (9 atoms, 384 k-points): 18 s on 16 vCPUs (AMD EPYC).", "Together these used 21 vCPU-minutes."]}}